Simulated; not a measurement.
{"series": "HfO2 with 2 In on cation sites and 1 anion vacancy, in a cell of 32 formula units, as a (111) film", "what_changes": "the strain", "about": "These values are gathered from the members' own records, and the series may have further members that aren't given here. A pair of members is compared in the methods that have both. The methods disagree on it if two put it in opposite orders, each by more than any stated margin, and it's otherwise too close to tell if one is within that margin. Signs are counted likewise. A percentage is null where the mean size is within the margin. Agreement between methods doesn't show that they're right.", "quantities": [{"quantity": "the monoclinic (P2₁/c) phase's energy over that of the polar phase in the film's named orientation, in meV per formula unit"}, {"quantity": "the tetragonal (P4₂/nmc) phase's energy over that of the polar phase in the film's named orientation, in meV per formula unit"}, {"quantity": "the best-oriented polar phase's energy over that of the polar phase in the film's named orientation, in meV per formula unit"}, {"quantity": "the polar phase's gap, in eV", "methods_and_checks": ["DFT, from structures that the learned potential PET-MAD proposed. Each semilocal functional has its own relaxations, and any other method is a single point on those of r²SCAN+rVV10. A film is a bulk cell, strained from its own composition's stress-free polar phase. The gap counts a defect's level. The nearest checks against measurements follow. The HSE06 gap, against a film of Hf0.5Zr0.5O2: 6% too high on 1 value (mark 10%). This met our marks."], "agreement": {"margin": 0.03, "all methods": {"on_each_pair's_order": {"agree": 0, "disagree": 0, "too_close_to_tell": 3}}, "r²SCAN against r²SCAN+rVV10": {"on_each_pair's_order": {"agree": 2, "disagree": 0, "too_close_to_tell": 1}, "mean_difference": 0.07, "mean_absolute_difference_as_percent_of_the_mean_size": 1.8}, "PBEsol against r²SCAN+rVV10": {"on_each_pair's_order": {"agree": 0, "disagree": 0, "too_close_to_tell": 3}, "mean_difference": -0.447, "mean_absolute_difference_as_percent_of_the_mean_size": 11.3}, "LDA against r²SCAN+rVV10": {"on_each_pair's_order": {"agree": 0, "disagree": 0, "too_close_to_tell": 3}, "mean_difference": -0.46, "mean_absolute_difference_as_percent_of_the_mean_size": 11.6}, "HSE06 against r²SCAN+rVV10": {"on_each_pair's_order": {"agree": 1, "disagree": 0, "too_close_to_tell": 2}, "mean_difference": 1.13, "mean_absolute_difference_as_percent_of_the_mean_size": 28.5}}}, {"quantity": "the barrier to uniform reversal by the tetragonal structure, in meV per formula unit"}, {"quantity": "the barrier to uniform reversal across the cation planes, in meV per formula unit"}, {"quantity": "the barrier on the lowest free path found, in meV per formula unit"}, {"quantity": "the polarisation that reverses by the tetragonal structure, in μC/cm²", "methods_and_checks": ["DFT, from structures that the learned potential PET-MAD proposed. Each semilocal functional has its own relaxations, and any other method is a single point on those of r²SCAN+rVV10. A film is a bulk cell, strained from its own composition's stress-free polar phase. The nearest checks against measurements follow, for r²SCAN+rVV10. The polarisation by the tetragonal route, against spontaneous ones inferred from Y-doped HfO2 films: 12% off on 3 values (mark 20%). This met our marks. That polarisation, against √3 times the remanent one of (111) HfO2 films with Ce, Y or Zr: 2.1 times as large on 5 values (mark 20%); the changes are 46% off; 2 of 2 go the right way. This missed our marks. A remanent value counts only the part of a film that is polar and switches."], "agreement": {"margin": 0.3, "all methods": {"on_each_pair's_order": {"agree": 3, "disagree": 0}}, "r²SCAN against r²SCAN+rVV10": {"on_each_pair's_order": {"agree": 3, "disagree": 0}, "mean_difference": -1.83, "mean_absolute_difference_as_percent_of_the_mean_size": 3.7}, "PBEsol against r²SCAN+rVV10": {"on_each_pair's_order": {"agree": 3, "disagree": 0}, "mean_difference": 0.333, "mean_absolute_difference_as_percent_of_the_mean_size": 0.7}, "LDA against r²SCAN+rVV10": {"on_each_pair's_order": {"agree": 3, "disagree": 0}, "mean_difference": 2.67, "mean_absolute_difference_as_percent_of_the_mean_size": 5.4}}}, {"quantity": "the polarisation that reverses across the cation planes, in μC/cm²", "methods_and_checks": ["DFT, from structures that the learned potential PET-MAD proposed. Each semilocal functional has its own relaxations, and any other method is a single point on those of r²SCAN+rVV10. A film is a bulk cell, strained from its own composition's stress-free polar phase. The nearest checks against measurements follow, for r²SCAN+rVV10. The polarisation by the tetragonal route, against spontaneous ones inferred from Y-doped HfO2 films: 12% off on 3 values (mark 20%). This met our marks. That polarisation, against √3 times the remanent one of (111) HfO2 films with Ce, Y or Zr: 2.1 times as large on 5 values (mark 20%); the changes are 46% off; 2 of 2 go the right way. This missed our marks. A remanent value counts only the part of a film that is polar and switches."], "agreement": {"margin": 0.3, "all methods": {"on_each_pair's_order": {"agree": 3, "disagree": 0}}, "r²SCAN against r²SCAN+rVV10": {"on_each_pair's_order": {"agree": 3, "disagree": 0}, "mean_difference": 1.23, "mean_absolute_difference_as_percent_of_the_mean_size": 1.8}, "PBEsol against r²SCAN+rVV10": {"on_each_pair's_order": {"agree": 3, "disagree": 0}, "mean_difference": -0.267, "mean_absolute_difference_as_percent_of_the_mean_size": 0.4}, "LDA against r²SCAN+rVV10": {"on_each_pair's_order": {"agree": 3, "disagree": 0}, "mean_difference": -0.533, "mean_absolute_difference_as_percent_of_the_mean_size": 0.8}}}]}